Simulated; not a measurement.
{"material": "amorphous SiO₂/largely crystalline HfO₂ with an oxide layer of U, at 10.9×10¹⁴ cations/cm²", "family": "thinner and thicker dipole layers between amorphous silica and largely crystalline hafnia", "design": {"dopant": "U", "codopant": null, "share": 50, "cations": 12}, "added_cations_1e14_per_cm2": {"U": 10.88}, "method": "Learned potentials made this structure. NEP89 quenched the two films, and PET-MAD relaxed them, and then, with every mass set to 25 u, melted the middle of the stack at 5000 K, held it at 3200 K for 4.5 ps, cooled it to 1400 K in 9 ps and then to 100 K, and relaxed it. r²SCAN at 500 eV (PAW, Γ point, dipole correction) then relaxed it for up to 12 steps, towards 0.12 eV/Å. Atoms tagged 0 stayed where the potentials put them, and those tagged 2 moved as one body. The undoped stacks' and crystalline oxides' values were calculated beforehand in the DFT code, with the same PAW files. A threshold shift is the vacuum step of a blank, which is the same stack with a layer of HfO₂, less this stack's. The blank's layer has as many cations as this one. What HSE06 adds to the blank is taken from a blank with eight. No cell was tested for whether bonds still join the silica to the hafnia.", "check_against_measurements": "At this dose the method failed its check. With La, Al and Y, mean shifts from the blank were 0.37 V off, where predicting no shift gives 0.29, though the three came out in the measured order. From the stack with no layer, which wasn't the check's zero, they were 0.20 V off. The measured values were interpolated or scaled from other doses, and the other elements and quantities are unchecked at this one. No measured shift was compared for U.", "limits": "There is no silicon channel, gate metal or fixed charge, and the layer was put at the interface by hand. The potentials have no explicit long-range electrostatics. PET-MAD's energies favour large dipoles more than r²SCAN's do, so it probably exaggerates differences between layers. The slab's free faces can set its gap. The melt's height is fixed by an assumed volume for each oxide, which the added thickness mostly repeats.", "note": "This is one small glass. Its step scatters from glass to glass by 0.6 to 1.2 V, depending on the layer, so only the mean of many is a prediction. A state's shares are as the DFT code divides it among the atoms, and another division would give other shares.", "zero_of_the_shifts": "The blank only adds HfO₂ to HfO₂, which should shift nothing, yet its vacuum step lies 0.41 ± 0.05 V from that of the stack with no layer, for an unknown cause. So the zero of these shifts is unsure by about that much, and those from the blank were mostly more negative than the measured ones. This layer's mean shift is negative from the blank and positive from the stack with no layer, so the calculation doesn't show which way it moves a threshold.", "threshold_shift_of_all_cells_V": {"mean": -0.301, "standard_error": 0.068, "cells": 117, "mean_from_the_stack_with_no_layer": 0.096}, "r2SCAN": {"vacuum_step_hafnia_less_silica_eV": -0.073, "slab_gap_eV": 0.601, "highest_filled_state_shares": {"O": 0.95, "Si": 0.0, "Hf": 0.05, "U": 0.0}, "lowest_empty_state_shares": {"O": 0.1, "Si": 0.0, "Hf": 0.0, "U": 0.89}, "threshold_shift_V": -1.38, "largest_force_left_eV_per_angstrom": 0.715, "dopants": {"U": {"effective_coordination_number": 4.32, "oxygen_bond_angstrom": 2.001, "share_of_its_oxygens_on_Si": 0.16, "share_of_its_oxygens_on_Hf": 0.62}}, "Si_O_Si_bridges": 44, "oxygens_on_one_Si": 8, "O_O_bonds": 0}, "structure_from_the_learned_potentials": {"cell_angstrom": [10.5, 10.5, 32.0], "elements": "O Si O Si O O Si Si O Si O Si O O O O Si O O O O Si Si O O O Si O O O O O Si O O O O Si O O O O Si O O Si Si Si O O O Si O O Si O O O O O O Si Si O O O O O Si Si Si Si O O O O O Hf O Hf O Hf O O O O Hf O O O Hf O O O Hf Hf O O O O O Hf O O O Hf O O O O O Hf Hf Hf Hf Hf Hf O O Hf O O O O Hf Hf O Hf O O Hf O Hf O O O O Hf Hf Hf O O O O O O U O U O O O U U O O O O O O O U O O U O U O U O O O O O O O U O O O O O O U O O O O U O U O", "tags": "110001111000001110101000011001101010100010010100000011001001111111111100121211121111221212211211111221221222122112122122212212122222111122121211111111111111111111111111111111111111111111111111", "positions_angstrom": [[3.955, 8.761, 10.335], [4.724, 1.108, 12.739], [5.775, 4.204, 5.296], [0.482, 7.724, 5.94], [7.397, 4.171, 7.306], [2.943, 6.284, 10.596], [5.884, 0.892, 9.848], [3.35, 9.032, 13.327], [7.029, 3.669, 12.466], [7.151, 4.893, 5.86], [1.87, 5.605, 8.175], [2.647, 4.184, 8.185], [4.549, 8.046, 6.198], [10.038, 4.964, 7.171], [6.654, 2.233, 9.307], [7.15, 5.19, 10.198], [6.492, 6.472, 9.531], [0.224, 9.252, 5.395], [7.622, 7.644, 9.417], [6.677, 8.81, 7.31], [2.104, 9.639, 12.447], [1.114, 0.074, 5.848], [10.056, 5.0, 5.54], [2.691, 8.866, 8.101], [0.391, 0.531, 7.216], [8.73, 1.18, 12.217], [2.622, 4.734, 11.024], [0.072, 7.45, 7.515], [1.223, 1.496, 5.067], [10.146, 5.751, 9.652], [2.816, 3.759, 9.727], [8.544, 4.627, 5.036], [3.317, 9.815, 9.298], [0.797, 4.043, 5.06], [3.249, 1.444, 12.115], [3.434, 2.932, 5.351], [6.886, 10.139, 9.654], [5.918, 7.465, 6.829], [4.088, 4.281, 7.45], [10.306, 6.548, 5.058], [0.021, 7.732, 19.108], [8.363, 1.619, 7.401], [0.286, 5.98, 8.196], [1.098, 4.665, 11.513], [2.669, 10.062, 5.901], [8.516, 0.623, 13.727], [9.507, 0.617, 8.024], [7.537, 9.067, 8.656], [5.611, 6.534, 8.121], [2.092, 7.518, 5.888], [8.942, 9.605, 8.128], [4.738, 3.371, 6.254], [10.403, 3.577, 15.122], [9.698, 1.053, 9.592], [7.131, 2.637, 7.791], [1.788, 3.089, 7.313], [9.535, 3.317, 10.779], [5.706, 2.26, 7.024], [6.842, 6.506, 5.892], [1.666, 3.66, 17.155], [3.868, 7.639, 12.676], [9.755, 1.744, 11.054], [4.016, 7.357, 11.097], [5.52, 6.818, 10.841], [0.286, 7.481, 13.595], [2.114, 0.105, 10.025], [5.682, 1.097, 11.436], [4.501, 0.428, 9.055], [2.02, 0.545, 11.591], [10.074, 4.835, 11.009], [1.808, 2.898, 5.676], [3.081, 8.616, 6.535], [1.301, 2.792, 22.786], [2.1, 9.1, 26.96], [5.175, 7.019, 20.643], [5.6, 9.098, 26.956], [6.841, 2.948, 21.6], [9.791, 1.295, 19.809], [8.109, 0.537, 20.724], [3.851, 2.7, 26.523], [1.042, 0.333, 14.494], [7.432, 1.115, 22.523], [1.25, 7.185, 16.195], [5.208, 9.511, 18.577], [3.853, 4.17, 25.132], [7.352, 4.168, 25.141], [3.53, 0.005, 18.346], [2.109, 6.657, 26.905], [3.901, 2.184, 21.571], [0.35, 4.172, 25.144], [7.349, 2.696, 26.527], [4.333, 6.445, 17.964], [6.505, 1.654, 18.448], [9.099, 6.656, 26.912], [3.797, 6.645, 22.623], [0.366, 7.074, 20.922], [7.623, 8.304, 19.029], [5.374, 4.327, 19.143], [2.23, 4.887, 19.251], [2.104, 3.848, 26.952], [7.354, 1.443, 24.941], [0.266, 0.942, 22.817], [3.858, 6.698, 24.946], [0.342, 1.446, 24.946], [10.155, 5.309, 17.299], [5.603, 5.287, 25.429], [0.348, 9.418, 25.147], [7.353, 6.696, 24.95], [7.306, 9.866, 16.629], [3.849, 9.418, 25.14], [9.098, 3.847, 26.96], [3.41, 7.509, 16.471], [6.941, 10.27, 19.163], [3.851, 7.949, 26.533], [5.439, 2.503, 20.095], [0.35, 7.951, 26.54], [9.1, 5.288, 25.436], [2.187, 7.198, 21.485], [5.601, 1.404, 26.892], [7.35, 7.948, 26.537], [3.849, 1.443, 24.941], [10.271, 2.136, 17.825], [7.352, 9.415, 25.142], [5.602, 6.654, 26.906], [9.271, 8.54, 17.888], [0.348, 2.7, 26.53], [7.633, 5.779, 20.756], [5.601, 0.032, 25.423], [0.352, 6.699, 24.955], [9.098, 9.099, 26.964], [2.098, 0.035, 25.429], [5.598, 3.846, 26.953], [0.324, 4.0, 18.788], [5.695, 5.949, 23.196], [1.108, 2.663, 20.132], [2.096, 0.119, 23.26], [2.098, 1.408, 26.897], [9.098, 0.035, 25.43], [8.608, 4.079, 21.392], [2.103, 5.288, 25.43], [9.469, 7.684, 22.157], [9.096, 1.405, 26.904], [0.344, 0.19, 21.014], [8.669, 5.292, 23.15], [4.67, 3.428, 16.382], [2.799, 8.656, 14.781], [6.202, 1.749, 16.109], [2.743, 8.864, 17.655], [0.585, 1.541, 16.027], [9.05, 10.409, 18.522], [6.87, 8.563, 22.236], [3.825, 2.26, 18.791], [6.168, 6.527, 19.174], [7.114, 8.71, 15.062], [9.017, 3.294, 19.609], [0.086, 9.697, 16.504], [3.827, 4.893, 21.3], [9.302, 2.344, 22.199], [8.923, 9.522, 13.874], [4.588, 10.08, 13.345], [7.106, 7.201, 13.316], [3.928, 0.091, 22.067], [4.103, 8.703, 22.517], [9.242, 1.37, 14.971], [0.693, 5.256, 15.611], [0.037, 5.078, 20.8], [0.387, 8.765, 14.839], [3.117, 5.452, 16.061], [3.784, 4.055, 14.264], [3.673, 4.31, 12.144], [7.361, 3.061, 15.894], [9.014, 0.079, 23.341], [5.276, 5.186, 14.048], [2.464, 2.851, 14.666], [5.387, 7.994, 15.662], [6.964, 0.446, 14.218], [7.595, 6.961, 22.69], [0.693, 1.418, 11.728], [9.148, 5.552, 12.116], [5.688, 0.524, 20.731], [1.741, 5.309, 14.034], [4.823, 0.599, 16.41], [5.058, 2.182, 13.903], [7.058, 5.438, 12.463], [2.352, 5.277, 23.273], [3.024, 10.349, 20.287], [5.67, 0.383, 23.299], [7.157, 6.026, 17.764], [3.583, 4.237, 17.9], [2.137, 0.965, 17.001], [2.269, 3.883, 21.624], [8.865, 7.81, 15.923]]}, "structure_after_r2SCAN": {"cell_angstrom": [10.5, 10.5, 32.0], "elements": "O Si O Si O O Si Si O Si O Si O O O O Si O O O O Si Si O O O Si O O O O O Si O O O O Si O O O O Si O O Si Si Si O O O Si O O Si O O O O O O Si Si O O O O O Si Si Si Si O O O O O Hf O Hf O Hf O O O O Hf O O O Hf O O O Hf Hf O O O O O Hf O O O Hf O O O O O Hf Hf Hf Hf Hf Hf O O Hf O O O O Hf Hf O Hf O O Hf O Hf O O O O Hf Hf Hf O O O O O O U O U O O O U U O O O O O O O U O O U O U O U O O O O O O O U O O O O O O U O O O O U O U O", "tags": "110001111000001110101000011001101010100010010100000011001001111111111100121211121111221212211211111221221222122112122122212212122222111122121211111111111111111111111111111111111111111111111111", "positions_angstrom": [[3.98, 8.792, 10.292], [4.662, 1.177, 12.683], [5.775, 4.204, 5.296], [0.482, 7.724, 5.94], [7.397, 4.171, 7.306], [2.97, 6.292, 10.538], [5.883, 0.904, 9.828], [3.372, 9.06, 13.205], [7.008, 3.714, 12.414], [7.151, 4.893, 5.86], [1.87, 5.605, 8.175], [2.647, 4.184, 8.185], [4.549, 8.046, 6.198], [10.038, 4.964, 7.171], [6.665, 2.241, 9.304], [7.178, 5.18, 10.172], [6.525, 6.467, 9.5], [0.224, 9.252, 5.395], [7.647, 7.639, 9.402], [6.677, 8.81, 7.31], [2.071, 9.633, 12.367], [1.114, 0.074, 5.848], [10.056, 5.0, 5.54], [2.691, 8.866, 8.101], [0.391, 0.531, 7.216], [8.593, 1.21, 12.03], [2.635, 4.757, 11.019], [0.072, 7.45, 7.515], [1.223, 1.496, 5.067], [10.146, 5.779, 9.655], [2.825, 3.769, 9.733], [8.544, 4.627, 5.036], [3.328, 9.846, 9.258], [0.797, 4.043, 5.06], [3.178, 1.476, 12.073], [3.434, 2.932, 5.351], [6.873, 10.135, 9.657], [5.918, 7.465, 6.829], [4.088, 4.281, 7.45], [10.306, 6.548, 5.058], [-0.049, 8.303, 18.877], [8.363, 1.619, 7.401], [0.286, 5.98, 8.196], [1.115, 4.712, 11.513], [2.669, 10.062, 5.901], [8.507, 0.736, 13.584], [9.507, 0.617, 8.024], [7.537, 9.067, 8.656], [5.611, 6.534, 8.121], [2.092, 7.518, 5.888], [8.942, 9.605, 8.128], [4.738, 3.371, 6.254], [10.381, 3.758, 15.213], [9.731, 1.086, 9.552], [7.131, 2.637, 7.791], [1.788, 3.089, 7.313], [9.58, 3.351, 10.749], [5.706, 2.26, 7.024], [6.842, 6.506, 5.892], [1.592, 4.085, 17.151], [3.9, 7.666, 12.593], [9.723, 1.771, 10.999], [4.042, 7.37, 11.018], [5.549, 6.826, 10.803], [0.014, 7.472, 14.079], [2.113, 0.133, 9.972], [5.631, 1.15, 11.398], [4.51, 0.452, 9.011], [1.974, 0.561, 11.528], [10.092, 4.866, 11.01], [1.808, 2.898, 5.676], [3.081, 8.616, 6.535], [1.266, 3.531, 22.803], [1.942, 9.842, 26.847], [4.812, 7.617, 20.592], [5.442, 9.84, 26.843], [6.606, 3.668, 21.526], [9.45, 1.869, 19.736], [7.718, 1.408, 20.803], [3.693, 3.443, 26.409], [1.293, 0.361, 14.584], [7.329, 2.052, 22.721], [1.261, 7.608, 16.268], [5.182, 9.543, 18.719], [3.695, 4.912, 25.018], [7.194, 4.911, 25.027], [3.598, 0.319, 18.505], [1.951, 7.399, 26.791], [3.74, 2.81, 21.436], [0.192, 4.915, 25.03], [7.191, 3.438, 26.413], [3.914, 6.743, 18.058], [6.287, 1.761, 18.458], [8.941, 7.398, 26.798], [3.628, 7.341, 22.5], [0.219, 7.746, 20.73], [7.606, 8.635, 19.071], [5.242, 4.735, 19.024], [2.11, 5.177, 19.345], [1.946, 4.591, 26.839], [7.196, 2.186, 24.827], [0.089, 1.784, 22.703], [3.7, 7.44, 24.833], [0.184, 2.189, 24.832], [10.087, 5.733, 17.144], [5.445, 6.03, 25.315], [0.19, 10.161, 25.033], [7.195, 7.439, 24.836], [7.184, 10.039, 16.502], [3.691, 10.16, 25.026], [8.94, 4.59, 26.847], [3.331, 7.873, 16.451], [6.828, 10.448, 19.61], [3.693, 8.692, 26.42], [5.383, 2.934, 20.027], [0.192, 8.694, 26.426], [8.942, 6.03, 25.323], [2.052, 7.719, 21.257], [5.443, 2.146, 26.779], [7.192, 8.691, 26.423], [3.691, 2.186, 24.827], [10.132, 2.591, 17.841], [7.194, 10.158, 25.028], [5.444, 7.396, 26.792], [9.105, 9.083, 17.755], [0.19, 3.442, 26.417], [7.285, 6.443, 20.719], [5.443, 0.774, 25.31], [0.194, 7.441, 24.841], [8.94, 9.842, 26.851], [1.94, 0.778, 25.316], [5.44, 4.588, 26.84], [0.175, 4.463, 18.795], [5.578, 6.804, 23.067], [0.742, 3.185, 20.242], [1.875, 0.831, 23.133], [1.94, 2.15, 26.784], [8.94, 0.778, 25.316], [8.395, 4.834, 21.291], [1.945, 6.031, 25.317], [9.271, 8.399, 21.911], [8.938, 2.148, 26.79], [-0.074, 0.801, 21.002], [8.498, 6.095, 23.025], [4.686, 3.614, 16.279], [2.771, 8.692, 14.625], [6.069, 1.772, 16.166], [2.792, 9.368, 17.523], [0.563, 1.989, 16.028], [8.684, 10.864, 18.622], [6.758, 9.287, 21.472], [3.698, 2.697, 18.713], [5.83, 7.224, 19.126], [7.075, 8.851, 14.939], [8.764, 3.887, 19.555], [-0.192, 10.198, 16.447], [3.828, 5.448, 21.358], [9.087, 3.242, 22.358], [8.938, 9.632, 13.735], [4.572, 10.136, 13.266], [7.146, 7.23, 13.259], [3.683, 0.755, 22.052], [3.88, 9.372, 22.488], [9.453, 1.55, 14.593], [0.7, 5.654, 15.571], [-0.219, 5.765, 20.586], [0.468, 9.139, 14.755], [3.148, 5.723, 15.952], [3.814, 4.165, 14.299], [3.672, 4.371, 12.176], [7.428, 2.882, 15.965], [8.868, 0.844, 23.249], [5.387, 5.201, 14.049], [2.435, 2.996, 14.702], [5.303, 8.272, 15.54], [6.98, 0.534, 14.153], [7.423, 7.778, 22.517], [0.61, 1.354, 11.741], [9.158, 5.565, 12.132], [5.143, 0.932, 20.507], [1.675, 5.444, 14.015], [4.586, 0.752, 16.462], [4.975, 2.24, 13.86], [7.051, 5.482, 12.424], [2.168, 5.99, 23.144], [2.716, 10.754, 20.305], [5.559, 1.058, 23.128], [6.618, 6.723, 17.59], [3.531, 4.595, 17.854], [1.934, 1.329, 17.127], [2.19, 4.546, 21.544], [8.658, 8.077, 15.915]]}, "run_times": ["melt and quench of 2 cells with the learned potential PET-MAD, 64 runs (192 atoms): 3,184 to 7,906 s each on 4 vCPUs (AMD EPYC, Intel Xeon).", "r²SCAN relaxation, 128 runs (192 atoms): 1,016 to 10,690 s each on 16 vCPUs (AMD EPYC, Intel Xeon).", "HSE06 single point, 4 runs (192 atoms): 844 to 1,442 s each on 16 vCPUs (AMD EPYC)."]}